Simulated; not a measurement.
{"material": "amorphous B₀.₉Al₀.₁O₁.₅ on Si", "family": "amorphous insulators on silicon, germanium and other cubic channels", "design": {"channel": "Si", "host": "B", "guest": "Al", "share": 0.1, "nitrogen": 0}, "what": "one periodic stack of amorphous B₀.₉Al₀.₁O₁.₅ and Si(001), with two interfaces", "formula": "Al6B52O103Si88", "method": "A stack is periodic, with two abrupt interfaces on Si(001), and has no native oxide, interlayer, hydrogen or fixed charge. The insulator has just enough extra anions to take the electrons of the faces' cut bonds. The insulator was melted and quenched between the faces by the learned potential PET-MAD, with every mass set to 25 u, under restraints that keep the channel whole, its back bonds free of anions, the anions apart and the film unpolarised. Then r²SCAN relaxed it for up to about eight steps at one k-point, with the channel's inner planes held, and lined up the two sides by the potentials at their atoms. The insulator's edges are medians over 6 cells of the glass alone, which PET-MAD quenched and r²SCAN relaxed. They are from PBE0 with 1/ε∞ of exact exchange, in one snapshot of PET-MAD's zero-point and 300 K vibrations. The channel's edges are HSE06's at r²SCAN's lattice, with the valence edge raised as spin–orbit coupling raises r²SCAN's. The code is our DFT code, but for the channel's lattice and spin–orbit shift and the glass's ε∞, which are VASP's.", "check_against_measurements": {"summary": "This method failed its check, against internal photoemission from one group on 12 channels and photoemission from seven groups on silicon. Between channels, a change in the insulator's conduction edge over the channel's valence edge was 0.68 eV off (root mean square), where 0.5 was allowed and predicting no change gives 0.70. A change of insulator was 0.69 eV off for electrons, against 0.64, and 0.87 for holes, against 0.92. Without silica, both were about twice as far off as predicting no change. Against internal photoemission, the conduction edges of insulators other than silica lay 0.5 eV too low on silicon, on average, and 0.5 eV too high on germanium. Barriers for holes were 0.7 eV too high on average, and Al₂O₃'s and HfO₂'s on silicon 0.9 to 2.3 eV too high. Nine of the alloy channels weren't compared, SiGe among them. The channel's gap, which the barrier for electrons subtracts, is unchecked, as are the density, the permittivity and the bonds.", "properties": {}}, "caveats": ["The potential feels no long-range field, and it sets where the ions near the interface end up, and so the interface's dipole. Melting eight pairs again in r²SCAN moved their mean barriers by up to 0.7 eV, and the standard errors leave that out.", "A stack has a gap if r²SCAN gives it over 0.3 eV at its one k-point. The others are averaged in, and the mean is unsound if they are the majority.", "By our own rule, a cell is partly crystallised if its cations' strongest Bragg peak is over half a perfect crystal's. Glassy ones have 0.15 to 0.4 of it, and some lie between.", "The hybrid's gaps of these glasses can miss those of real films by about 2 eV either way. Silica's is 9.9 eV against a measured 8.9 (Afanas'ev and Stesmans, 2000)."], "this_stack": {"electron_barrier_ev": 1.082, "hole_barrier_ev": 7.834, "r2scan_gap_at_one_k_point_ev": 0.153}, "mean_of_all_stacks": {"electron_barrier_ev": 2.492, "hole_barrier_ev": 6.423, "percent_with_a_gap": 90.0}, "partly_crystallised": false, "strongest_bragg_peak_of_the_cations": 0.181, "mean_atom_of_the_channel_faces": {"bonds_to_insulator_anions": 2.062, "bonds_to_insulator_cations": 0.0, "bonds_along_the_face": 0.0, "share_with_under_four_bonds": 0.0}, "largest_force_left_ev_angstrom": 0.226, "quench_ps": 13.8, "structure_from_learned_potential": {"lattice_angstrom": [[10.88, 0.0, 0.0], [0.0, 10.88, 0.0], [0.0, 0.0, 34.375]], "sites_fractional": [["Si", 0.9617, 0.963, 0.3926], ["Si", 0.2419, 0.2386, 0.4028], ["Si", 0.974, 0.4724, 0.3972], ["Si", 0.2697, 0.7705, 0.3966], ["Si", 0.4804, 0.9689, 0.3988], ["Si", 0.7655, 0.2743, 0.395], ["Si", 0.5288, 0.5379, 0.3996], ["Si", 0.7572, 0.7387, 0.4009], ["Si", 0.1233, 0.3663, 0.3592], ["Si", 0.3728, 0.1203, 0.3606], ["Si", 0.1242, 0.8735, 0.3567], ["Si", 0.3769, 0.6261, 0.3576], ["Si", 0.622, 0.3843, 0.358], ["Si", 0.8712, 0.1254, 0.3564], ["Si", 0.6258, 0.8658, 0.3585], ["Si", 0.874, 0.6195, 0.3571], ["Si", 0.0001, 0.2475, 0.3171], ["Si", 0.2492, 0.0015, 0.3177], ["Si", 0.0005, 0.7454, 0.3174], ["Si", 0.2476, 0.4979, 0.3191], ["Si", 0.4983, 0.2491, 0.3196], ["Si", 0.7437, 0.9985, 0.3177], ["Si", 0.4997, 0.7496, 0.3168], ["Si", 0.7487, 0.5001, 0.3165], ["Si", 0.125, 0.125, 0.2769], ["Si", 0.375, 0.375, 0.2769], ["Si", 0.125, 0.625, 0.2769], ["Si", 0.375, 0.875, 0.2769], ["Si", 0.625, 0.125, 0.2769], ["Si", 0.875, 0.375, 0.2769], ["Si", 0.625, 0.625, 0.2769], ["Si", 0.875, 0.875, 0.2769], ["Si", 0.0, 0.0, 0.2374], ["Si", 0.25, 0.25, 0.2374], ["Si", 0.0, 0.5, 0.2374], ["Si", 0.25, 0.75, 0.2374], ["Si", 0.5, 0.0, 0.2374], ["Si", 0.75, 0.25, 0.2374], ["Si", 0.5, 0.5, 0.2374], ["Si", 0.75, 0.75, 0.2374], ["Si", 0.125, 0.375, 0.1978], ["Si", 0.375, 0.125, 0.1978], ["Si", 0.125, 0.875, 0.1978], ["Si", 0.375, 0.625, 0.1978], ["Si", 0.625, 0.375, 0.1978], ["Si", 0.875, 0.125, 0.1978], ["Si", 0.625, 0.875, 0.1978], ["Si", 0.875, 0.625, 0.1978], ["Si", 0.0, 0.25, 0.1582], ["Si", 0.25, 0.0, 0.1582], ["Si", 0.0, 0.75, 0.1582], ["Si", 0.25, 0.5, 0.1582], ["Si", 0.5, 0.25, 0.1582], ["Si", 0.75, 0.0, 0.1582], ["Si", 0.5, 0.75, 0.1582], ["Si", 0.75, 0.5, 0.1582], ["Si", 0.125, 0.125, 0.1187], ["Si", 0.375, 0.375, 0.1187], ["Si", 0.125, 0.625, 0.1187], ["Si", 0.375, 0.875, 0.1187], ["Si", 0.625, 0.125, 0.1187], ["Si", 0.875, 0.375, 0.1187], ["Si", 0.625, 0.625, 0.1187], ["Si", 0.875, 0.875, 0.1187], ["Si", 0.0056, 0.9965, 0.0791], ["Si", 0.2529, 0.2493, 0.0787], ["Si", 0.0022, 0.5012, 0.0808], ["Si", 0.2542, 0.7424, 0.0774], ["Si", 0.4998, 0.9986, 0.0804], ["Si", 0.7572, 0.2434, 0.0821], ["Si", 0.501, 0.5027, 0.0798], ["Si", 0.7499, 0.7452, 0.0787], ["Si", 0.1257, 0.3794, 0.042], ["Si", 0.3827, 0.125, 0.0401], ["Si", 0.1312, 0.8712, 0.0385], ["Si", 0.3805, 0.6157, 0.0361], ["Si", 0.6393, 0.3788, 0.0472], ["Si", 0.872, 0.1162, 0.0414], ["Si", 0.6164, 0.8679, 0.0414], ["Si", 0.8819, 0.6209, 0.0399], ["Si", 0.986, 0.2613, 0.0072], ["Si", 0.2778, 0.9796, 0.0013], ["Si", 0.9736, 0.7744, 0.0015], ["Si", 0.2446, 0.4948, 0.9973], ["Si", 0.5413, 0.2376, 0.0098], ["Si", 0.7547, 0.9743, 0.0033], ["Si", 0.4804, 0.7687, 0.9978], ["Si", 0.7842, 0.4649, 0.0051], ["O", 0.8251, 0.1222, 0.715], ["B", 0.0374, 0.7828, 0.9217], ["O", 0.5781, 0.3715, 0.58], ["O", 0.5638, 0.0947, 0.6026], ["O", 0.9132, 0.2352, 0.6047], ["O", 0.3043, 0.2043, 0.6859], ["B", 0.3583, 0.0805, 0.7702], ["O", 0.0006, 0.9979, 0.4371], ["B", 0.8475, 0.5534, 0.7986], ["O", 0.6795, 0.2053, 0.4274], ["O", 0.7172, 0.858, 0.4916], ["B", 0.301, 0.3611, 0.9264], ["B", 0.3088, 0.0866, 0.6698], ["B", 0.8374, 0.9427, 0.8013], ["O", 0.5271, 0.1588, 0.8367], ["Al", 0.6974, 0.1281, 0.9435], ["B", 0.505, 0.2944, 0.9336], ["Al", 0.6806, 0.6153, 0.7394], ["B", 0.2598, 0.2275, 0.7214], ["B", 0.7192, 0.0336, 0.7141], ["O", 0.728, 0.9442, 0.6872], ["O", 0.2218, 0.5324, 0.4753], ["B", 0.7266, 0.3905, 0.7651], ["O", 0.2067, 0.3127, 0.9041], ["O", 0.0453, 0.534, 0.4351], ["O", 0.4253, 0.4767, 0.6176], ["O", 0.1542, 0.506, 0.544], ["B", 0.6103, 0.2487, 0.8418], ["O", 0.7723, 0.7115, 0.7093], ["B", 0.0825, 0.5762, 0.8142], ["B", 0.5363, 0.7535, 0.7836], ["O", 0.1538, 0.5289, 0.8433], ["B", 0.9321, 0.4438, 0.8919], ["B", 0.1979, 0.6478, 0.9354], ["O", 0.9142, 0.6137, 0.5404], ["O", 0.4932, 0.3155, 0.9728], ["O", 0.7692, 0.0438, 0.8108], ["Al", 0.0327, 0.5681, 0.5693], ["O", 0.1884, 0.6163, 0.9738], ["O", 0.5083, 0.7083, 0.8881], ["O", 0.7524, 0.4536, 0.8034], ["O", 0.8707, 0.3709, 0.4132], ["O", 0.9868, 0.8096, 0.8865], ["O", 0.1562, 0.3009, 0.7279], ["O", 0.9496, 0.3401, 0.871], ["O", 0.652, 0.1525, 0.9935], ["B", 0.6805, 0.1369, 0.6032], ["O", 0.7168, 0.2121, 0.6342], ["B", 0.9714, 0.0693, 0.5151], ["O", 0.4644, 0.6867, 0.6332], ["O", 0.2347, 0.5666, 0.9065], ["B", 0.3819, 0.7344, 0.6577], ["O", 0.1086, 0.7036, 0.591], ["O", 0.7212, 0.5172, 0.9657], ["O", 0.4119, 0.9877, 0.7456], ["O", 0.029, 0.1692, 0.6905], ["B", 0.8934, 0.487, 0.6382], ["O", 0.9224, 0.0023, 0.6631], ["O", 0.8045, 0.6476, 0.7767], ["O", 0.7299, 0.0709, 0.4767], ["O", 0.0258, 0.5239, 0.9005], ["O", 0.5028, 0.7573, 0.8219], ["O", 0.2232, 0.8079, 0.751], ["B", 0.1075, 0.0958, 0.9536], ["O", 0.3713, 0.871, 0.4143], ["O", 0.5343, 0.7167, 0.9568], ["O", 0.852, 0.8021, 0.6517], ["O", 0.8711, 0.9973, 0.8846], ["Al", 0.3052, 0.8818, 0.7157], ["O", 0.4184, 0.356, 0.9119], ["B", 0.4583, 0.143, 0.6183], ["B", 0.4033, 0.139, 0.8369], ["O", 0.8549, 0.8638, 0.399], ["B", 0.4893, 0.5834, 0.6116], ["B", 0.2333, 0.4832, 0.5157], ["O", 0.2735, 0.3953, 0.9637], ["O", 0.1498, 0.1512, 0.428], ["O", 0.5876, 0.5892, 0.5874], ["O", 0.8441, 0.377, 0.6519], ["O", 0.1975, 0.6965, 0.432], ["O", 0.7924, 0.7093, 0.4473], ["B", 0.917, 0.8935, 0.8676], ["B", 0.2219, 0.2436, 0.871], ["O", 0.4813, 0.5059, 0.443], ["O", 0.2165, 0.0392, 0.9623], ["O", 0.1349, 0.6536, 0.7893], ["O", 0.5475, 0.6497, 0.7628], ["B", 0.4741, 0.3685, 0.6025], ["O", 0.7318, 0.2277, 0.8465], ["O", 0.7435, 0.2664, 0.7628], ["O", 0.0384, 0.0459, 0.9245], ["B", 0.8365, 0.2311, 0.7392], ["O", 0.5748, 0.3721, 0.8375], ["B", 0.0713, 0.0892, 0.4515], ["B", 0.78, 0.9649, 0.4916], ["B", 0.8101, 0.1463, 0.8297], ["O", 0.9572, 0.5366, 0.8138], ["O", 0.0591, 0.1152, 0.4903], ["O", 0.3861, 0.0632, 0.6395], ["B", 0.1285, 0.7317, 0.7572], ["O", 0.866, 0.8729, 0.0089], ["B", 0.5806, 0.694, 0.9207], ["B", 0.0453, 0.2596, 0.7181], ["O", 0.5788, 0.8621, 0.7669], ["O", 0.849, 0.1593, 0.93], ["O", 0.9687, 0.7603, 0.954], ["O", 0.6976, 0.6518, 0.9139], ["O", 0.1617, 0.7619, 0.9233], ["Al", 0.3627, 0.4306, 0.4648], ["O", 0.6203, 0.0528, 0.7363], ["O", 0.7435, 0.4834, 0.5531], ["O", 0.6231, 0.5862, 0.8414], ["B", 0.8195, 0.6962, 0.6704], ["O", 0.3184, 0.317, 0.4337], ["B", 0.6529, 0.098, 0.4466], ["B", 0.8828, 0.1498, 0.5765], ["B", 0.541, 0.6812, 0.8509], ["B", 0.0033, 0.2527, 0.8487], ["O", 0.6946, 0.4582, 0.7354], ["B", 0.6349, 0.4821, 0.5715], ["O", 0.9417, 0.2959, 0.7387], ["O", 0.9719, 0.125, 0.5509], ["O", 0.6324, 0.6418, 0.4033], ["O", 0.8934, 0.9735, 0.5086], ["O", 0.2529, 0.7307, 0.6474], ["O", 0.2437, 0.996, 0.6876], ["O", 0.4223, 0.262, 0.6149], ["O", 0.887, 0.3638, 0.9912], ["B", 0.7473, 0.7385, 0.4825], ["B", 0.8253, 0.2765, 0.6292], ["O", 0.3078, 0.1831, 0.7557], ["B", 0.1383, 0.5349, 0.8825], ["O", 0.3309, 0.1845, 0.8651], ["O", 0.8444, 0.9089, 0.7631], ["O", 0.378, 0.8754, 0.9881], ["O", 0.363, 0.0588, 0.8086], ["O", 0.7664, 0.0984, 0.5767], ["B", 0.9173, 0.0705, 0.9142], ["B", 0.8312, 0.9156, 0.6659], ["O", 0.5898, 0.218, 0.9183], ["B", 0.1496, 0.5908, 0.4468], ["O", 0.9332, 0.1722, 0.8274], ["O", 0.1266, 0.2296, 0.846], ["O", 0.7225, 0.6496, 0.5097], ["O", 0.4086, 0.7875, 0.6915], ["B", 0.9313, 0.0974, 0.6872], ["B", 0.6423, 0.4714, 0.8302], ["Al", 0.8801, 0.7647, 0.7471], ["O", 0.8933, 0.8693, 0.8288], ["O", 0.3393, 0.4181, 0.5156], ["O", 0.8173, 0.4716, 0.9052], ["O", 0.5533, 0.0267, 0.4369], ["B", 0.7505, 0.5483, 0.9285], ["O", 0.7198, 0.9727, 0.9574], ["O", 0.0707, 0.1947, 0.9746], ["B", 0.7964, 0.5847, 0.5338], ["B", 0.1841, 0.7162, 0.6176], ["B", 0.5398, 0.9637, 0.7495], ["O", 0.9818, 0.4995, 0.6124], ["O", 0.025, 0.7306, 0.7347], ["O", 0.8363, 0.5831, 0.6586]]}, "structure_after_r2scan": {"lattice_angstrom": [[10.88, 0.0, 0.0], [0.0, 10.88, 0.0], [0.0, 0.0, 34.375]], "sites_fractional": [["Si", 0.9625, 0.9626, 0.3902], ["Si", 0.2418, 0.2389, 0.3976], ["Si", 0.9757, 0.4709, 0.3943], ["Si", 0.2711, 0.77, 0.3938], ["Si", 0.4802, 0.9694, 0.3957], ["Si", 0.7675, 0.2733, 0.3915], ["Si", 0.5292, 0.5345, 0.3954], ["Si", 0.752, 0.7416, 0.3963], ["Si", 0.1247, 0.3686, 0.3568], ["Si", 0.3761, 0.1219, 0.3588], ["Si", 0.1254, 0.8742, 0.3557], ["Si", 0.3764, 0.6253, 0.3559], ["Si", 0.6242, 0.3828, 0.3557], ["Si", 0.8735, 0.1247, 0.3549], ["Si", 0.6238, 0.8678, 0.3566], ["Si", 0.8753, 0.6191, 0.3563], ["Si", 0.0004, 0.2478, 0.3159], ["Si", 0.2503, 0.0018, 0.3169], ["Si", 0.001, 0.7455, 0.3168], ["Si", 0.2483, 0.4991, 0.3175], ["Si", 0.5, 0.2494, 0.318], ["Si", 0.7445, 0.9989, 0.3167], ["Si", 0.4992, 0.7494, 0.3157], ["Si", 0.7503, 0.5009, 0.3154], ["Si", 0.125, 0.125, 0.2769], ["Si", 0.375, 0.375, 0.2769], ["Si", 0.125, 0.625, 0.2769], ["Si", 0.375, 0.875, 0.2769], ["Si", 0.625, 0.125, 0.2769], ["Si", 0.875, 0.375, 0.2769], ["Si", 0.625, 0.625, 0.2769], ["Si", 0.875, 0.875, 0.2769], ["Si", 0.0, 0.0, 0.2374], ["Si", 0.25, 0.25, 0.2374], ["Si", 0.0, 0.5, 0.2374], ["Si", 0.25, 0.75, 0.2374], ["Si", 0.5, 0.0, 0.2374], ["Si", 0.75, 0.25, 0.2374], ["Si", 0.5, 0.5, 0.2374], ["Si", 0.75, 0.75, 0.2374], ["Si", 0.125, 0.375, 0.1978], ["Si", 0.375, 0.125, 0.1978], ["Si", 0.125, 0.875, 0.1978], ["Si", 0.375, 0.625, 0.1978], ["Si", 0.625, 0.375, 0.1978], ["Si", 0.875, 0.125, 0.1978], ["Si", 0.625, 0.875, 0.1978], ["Si", 0.875, 0.625, 0.1978], ["Si", 0.0, 0.25, 0.1582], ["Si", 0.25, 0.0, 0.1582], ["Si", 0.0, 0.75, 0.1582], ["Si", 0.25, 0.5, 0.1582], ["Si", 0.5, 0.25, 0.1582], ["Si", 0.75, 0.0, 0.1582], ["Si", 0.5, 0.75, 0.1582], ["Si", 0.75, 0.5, 0.1582], ["Si", 0.125, 0.125, 0.1187], ["Si", 0.375, 0.375, 0.1187], ["Si", 0.125, 0.625, 0.1187], ["Si", 0.375, 0.875, 0.1187], ["Si", 0.625, 0.125, 0.1187], ["Si", 0.875, 0.375, 0.1187], ["Si", 0.625, 0.625, 0.1187], ["Si", 0.875, 0.875, 0.1187], ["Si", 0.0002, 0.0002, 0.0778], ["Si", 0.2525, 0.2516, 0.0777], ["Si", 0.0, 0.5032, 0.0799], ["Si", 0.2482, 0.7482, 0.0778], ["Si", 0.4998, 0.9994, 0.0805], ["Si", 0.7482, 0.25, 0.0797], ["Si", 0.4989, 0.5056, 0.08], ["Si", 0.7487, 0.7473, 0.0782], ["Si", 0.125, 0.3838, 0.0399], ["Si", 0.3815, 0.1221, 0.0393], ["Si", 0.1242, 0.8721, 0.0367], ["Si", 0.3786, 0.625, 0.0378], ["Si", 0.6252, 0.3845, 0.0421], ["Si", 0.8672, 0.1225, 0.0391], ["Si", 0.6182, 0.8734, 0.0402], ["Si", 0.8768, 0.6221, 0.038], ["Si", 0.985, 0.2663, 0.0048], ["Si", 0.2751, 0.9783, 0.001], ["Si", 0.9682, 0.7734, 0.9981], ["Si", 0.2423, 0.5149, 0.9984], ["Si", 0.5279, 0.2384, 0.0044], ["Si", 0.7543, 0.9779, 0.0003], ["Si", 0.477, 0.7751, 0.9994], ["Si", 0.7812, 0.4657, 0.0024], ["O", 0.8232, 0.1364, 0.7263], ["B", 0.0262, 0.7805, 0.9185], ["O", 0.6109, 0.4024, 0.5852], ["O", 0.5879, 0.1341, 0.6083], ["O", 0.9299, 0.2895, 0.5983], ["O", 0.2915, 0.2374, 0.6825], ["B", 0.3456, 0.1296, 0.7673], ["O", 0.9962, 0.9998, 0.4357], ["B", 0.846, 0.5791, 0.8052], ["O", 0.6773, 0.2027, 0.4228], ["O", 0.751, 0.8662, 0.495], ["B", 0.3083, 0.3937, 0.9261], ["B", 0.31, 0.1208, 0.6669], ["B", 0.8096, 0.9714, 0.8047], ["O", 0.5412, 0.1945, 0.8421], ["Al", 0.7053, 0.1498, 0.9422], ["B", 0.4943, 0.2986, 0.9278], ["Al", 0.6717, 0.6346, 0.7466], ["B", 0.2348, 0.2612, 0.7163], ["B", 0.7219, 0.0183, 0.7345], ["O", 0.7185, 0.9518, 0.7002], ["O", 0.224, 0.5299, 0.4731], ["B", 0.7265, 0.4112, 0.7756], ["O", 0.2145, 0.3439, 0.9029], ["O", 0.0478, 0.5329, 0.4325], ["O", 0.4703, 0.5168, 0.6243], ["O", 0.1725, 0.5149, 0.5431], ["B", 0.6211, 0.2684, 0.8655], ["O", 0.7751, 0.7196, 0.7164], ["B", 0.0882, 0.6089, 0.813], ["B", 0.5048, 0.7742, 0.7877], ["O", 0.1656, 0.5658, 0.8407], ["B", 0.9426, 0.4683, 0.8893], ["B", 0.1999, 0.6665, 0.9343], ["O", 0.9428, 0.6414, 0.5411], ["O", 0.4553, 0.2541, 0.9622], ["O", 0.7598, 0.0763, 0.8153], ["Al", 0.0628, 0.592, 0.5687], ["O", 0.1889, 0.635, 0.972], ["O", 0.5009, 0.7204, 0.8909], ["O", 0.7627, 0.4744, 0.8122], ["O", 0.8729, 0.3687, 0.4103], ["O", 0.971, 0.8055, 0.8819], ["O", 0.1347, 0.3406, 0.7187], ["O", 0.9624, 0.365, 0.8681], ["O", 0.6627, 0.2018, 0.9873], ["B", 0.7044, 0.1793, 0.6049], ["O", 0.7532, 0.2435, 0.6366], ["B", 0.9741, 0.1141, 0.5089], ["O", 0.5301, 0.7158, 0.6452], ["O", 0.2462, 0.588, 0.905], ["B", 0.4296, 0.7765, 0.6579], ["O", 0.1564, 0.7247, 0.586], ["O", 0.7222, 0.5147, 0.961], ["O", 0.3954, 0.0314, 0.7441], ["O", 0.9993, 0.1998, 0.6889], ["B", 0.9296, 0.5234, 0.6421], ["O", 0.8949, 0.0253, 0.6688], ["O", 0.7917, 0.6728, 0.7847], ["O", 0.7341, 0.0742, 0.473], ["O", 0.0378, 0.5459, 0.8972], ["O", 0.4647, 0.756, 0.8248], ["O", 0.2237, 0.8295, 0.7435], ["B", 0.104, 0.0951, 0.9533], ["O", 0.3724, 0.8709, 0.4112], ["O", 0.5367, 0.7178, 0.959], ["O", 0.8327, 0.8223, 0.6576], ["O", 0.8703, 0.0024, 0.8818], ["Al", 0.3055, 0.9203, 0.7123], ["O", 0.427, 0.389, 0.9108], ["B", 0.4807, 0.1817, 0.6222], ["B", 0.4201, 0.1795, 0.8389], ["O", 0.8559, 0.8636, 0.3954], ["B", 0.5474, 0.6159, 0.6213], ["B", 0.2437, 0.4854, 0.513], ["O", 0.287, 0.4254, 0.9629], ["O", 0.1443, 0.1423, 0.4173], ["O", 0.6475, 0.6147, 0.5979], ["O", 0.8767, 0.4121, 0.6526], ["O", 0.2007, 0.695, 0.4298], ["O", 0.7796, 0.7198, 0.4441], ["B", 0.9081, 0.8967, 0.8654], ["B", 0.2286, 0.2631, 0.873], ["O", 0.4807, 0.4977, 0.4385], ["O", 0.2121, 0.0392, 0.9618], ["O", 0.1351, 0.6789, 0.7843], ["O", 0.534, 0.6861, 0.7618], ["B", 0.5094, 0.4057, 0.6086], ["O", 0.7466, 0.2448, 0.8588], ["O", 0.7449, 0.2876, 0.7721], ["O", 0.0348, 0.0391, 0.9242], ["B", 0.8304, 0.2518, 0.7462], ["O", 0.5977, 0.3995, 0.8565], ["B", 0.0684, 0.0968, 0.4448], ["B", 0.7956, 0.9812, 0.491], ["B", 0.8123, 0.1714, 0.8366], ["O", 0.963, 0.5719, 0.8147], ["O", 0.0587, 0.1468, 0.4816], ["O", 0.3994, 0.1017, 0.6396], ["B", 0.1233, 0.772, 0.757], ["O", 0.8673, 0.8815, 0.9975], ["B", 0.5776, 0.7016, 0.9229], ["B", 0.0213, 0.2948, 0.7144], ["O", 0.5293, 0.8947, 0.7779], ["O", 0.8542, 0.1676, 0.9255], ["O", 0.961, 0.7458, 0.9498], ["O", 0.6945, 0.664, 0.9128], ["O", 0.1517, 0.7733, 0.9187], ["Al", 0.3627, 0.4252, 0.4608], ["O", 0.6113, 0.0687, 0.7462], ["O", 0.7781, 0.5039, 0.5554], ["O", 0.6165, 0.6125, 0.8403], ["B", 0.8297, 0.7153, 0.678], ["O", 0.3091, 0.3099, 0.4325], ["B", 0.6549, 0.0963, 0.4427], ["B", 0.8911, 0.2093, 0.5694], ["B", 0.5248, 0.6935, 0.8536], ["B", 0.0108, 0.2678, 0.8499], ["O", 0.6838, 0.4774, 0.7465], ["B", 0.679, 0.5077, 0.5777], ["O", 0.9265, 0.328, 0.739], ["O", 0.9703, 0.1926, 0.5404], ["O", 0.631, 0.6393, 0.3994], ["O", 0.9036, 0.0112, 0.5094], ["O", 0.3222, 0.7746, 0.6337], ["O", 0.2428, 0.0264, 0.6814], ["O", 0.4495, 0.303, 0.6203], ["O", 0.8868, 0.368, 0.987], ["B", 0.7629, 0.7492, 0.481], ["B", 0.8564, 0.3141, 0.6288], ["O", 0.269, 0.2135, 0.7518], ["B", 0.1509, 0.5606, 0.8805], ["O", 0.3389, 0.2056, 0.8674], ["O", 0.7906, 0.9389, 0.7646], ["O", 0.3748, 0.8764, 0.9844], ["O", 0.3813, 0.127, 0.804], ["O", 0.7754, 0.1564, 0.5731], ["B", 0.9187, 0.072, 0.9129], ["B", 0.8112, 0.9329, 0.6746], ["O", 0.5989, 0.247, 0.9094], ["B", 0.1517, 0.59, 0.4442], ["O", 0.9356, 0.1898, 0.8289], ["O", 0.1326, 0.2362, 0.8488], ["O", 0.7496, 0.6555, 0.5085], ["O", 0.4236, 0.8374, 0.6911], ["B", 0.9055, 0.1211, 0.6929], ["B", 0.6496, 0.495, 0.8417], ["Al", 0.8615, 0.7922, 0.7565], ["O", 0.8743, 0.8839, 0.8245], ["O", 0.3467, 0.4163, 0.5121], ["O", 0.8272, 0.5003, 0.8999], ["O", 0.5573, 0.0214, 0.4343], ["B", 0.7534, 0.5618, 0.9263], ["O", 0.7046, 0.9948, 0.9552], ["O", 0.0661, 0.2009, 0.97], ["B", 0.8271, 0.6057, 0.5342], ["B", 0.2409, 0.7474, 0.6088], ["B", 0.5163, 0.9958, 0.757], ["O", 0.0109, 0.5444, 0.6148], ["O", 0.0089, 0.8041, 0.7441], ["O", 0.8843, 0.6128, 0.6681]]}, "definitions": "The barrier for holes is the channel's valence edge less the insulator's, and that for electrons is the insulator's conduction edge less the channel's. By our own rule, the glass's valence edge passes over one filled level for every 20 anions, which in oxides usually puts it 0.2 to 0.7 eV under the highest, and with nitrogen can put it further. Its conduction edge passes over up to as many empty levels that are spread over fewer than ten atoms.", "run_times": ["r²SCAN and HSE06 on the channel's crystal in our DFT code (8 atoms): 26 s on 16 vCPUs (Intel Xeon).", "melt, quench and vibrations of the glass with PET-MAD, 6 runs (130 atoms): 1,109 to 1,446 s each on 4 vCPUs (Intel Xeon).", "r²SCAN relaxation of the glass in our DFT code, 6 runs (130 atoms): 233 to 2,054 s each on 16 vCPUs (AMD EPYC, Intel Xeon).", "levels of the glass in our DFT code, once with HSE06 and twice with dielectric-dependent PBE0, 6 runs (130 atoms): 219 to 491 s each on 16 vCPUs (AMD EPYC, Intel Xeon).", "melt and quench of the insulator on the channel with PET-MAD, 10 runs (249 atoms): 876 to 1,193 s each on 16 vCPUs (AMD EPYC, Intel Xeon).", "r²SCAN relaxation of the stack in our DFT code, 10 runs (249 atoms): 139 to 665 s each on 16 vCPUs (AMD EPYC, Intel Xeon)."]}